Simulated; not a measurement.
{"material": "Fe(110) on CeO₂(111) (fluorite structure)", "family": "metal films on oxides and halides", "design": {"metal": "Fe(110)", "substrate": "CeO2(111)"}, "method": "The DFT code. r²SCAN+rVV10 with PAW at 450 eV, with spin where the film is Fe, Co, Ni or Cr. A film of four planes (six for Ga, Sb and Bi) is strained to share a cell with the ceramic's slab, usually of up to 140 atoms. PET-MAD picks the best of 16 placings, and DFT relaxes the ceramic's upper half and the film's two nearest planes, with the rest of the film rigid. Barriers use the bulk's HSE06 band edges. Each material's crystal, surface energy and band edges were calculated once beforehand, and aren't among a design's timed runs.", "check_against_measurements": {"summary": "The work of adhesion was compared with published wetting, mostly read at second hand (Harding 1970, Ogino 1973, Li 1992, Gladkikh 2015, and others). Nearly all is of liquid drops, whose works were divided by 0.78, the median ratio of the liquids' measured tensions to the calculated surface energies. On 46 pairs, changes were 0.73 J/m² off, against 0.84 for predicting none, but changes of substrate alone were no better than predicting none, and Fe, Co and Ni on silica came out about 1 J/m² too low. So the least change is supported only for a change of metal. A single contact angle, fitted to all pairs, does better, at 0.60. Pairs that reacted in the laboratory were left out, though some are allowed here, such as Ti on MgO. The angle was not scored, and the height and the barrier are unchecked. Three pairs that were found later, on Y₂O₃ and BaTiO₃, were missed by 0.4 to 0.6 J/m², and leave those figures nearly as they are. Only 16 of the listed crystals were compared, so the rest are unchecked, as are films of Sb, Bi and compounds.", "properties": {"work of adhesion": {"bar": "missed, with an error in a change of 0.73 J/m² where at most 0.45 was allowed, and 73% of signs right where 80% were needed", "least_change_taken_as_resolved": "0.8 J/m²"}}, "failed": {"a work of adhesion's change between two substrates": "an error in a change of 0.68 J/m², against a bar of 0.45 and 0.60 for predicting no change"}}, "no_result": "The electrons did not reach self-consistency.", "run_times": ["search of a film's placings with PET-MAD (72 atoms): 95 s on 16 vCPUs (AMD EPYC).", "a step, with no result: 8,103 s on 16 vCPUs (Intel Xeon).", "r²SCAN+rVV10 relaxation of a slab (36 atoms): 121 s on 16 vCPUs (Intel Xeon).", "r²SCAN+rVV10 relaxation of a slab (36 atoms): 716 s on 16 vCPUs (Intel Xeon)."]}